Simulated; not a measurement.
{"formula": "Ni3Pd4", "space_group": "C2/m", "property": "magnetic ground state among collinear orders", "method": {"name": "r²SCAN", "program": "dft", "known_error": "On metals of V to Ni other than oxides and halides in our tests, it told rightly whether a magnet has a net moment or is an antiferromagnet in 82 of 96, made strong magnets' net moments 14% too large on average, and gave moments to 13 of 22 that have no magnetic order. Its competing phases and elements may have used one too. Put on one zero, their energies agreed within 0.13 meV per atom in nine of ten, but about one magnetic run in fifty ended in another state."}, "notes": ["The moments are spins alone, and a site's is that within a sphere whose radius is about 0.4 of its atom's shortest bond.", "A label such as Ni1 counts that element's sites, in the structure's order.", "Moments that are too large can reverse the polarisation's sign, as they do in iron.", "In our tests r²SCAN made most magnetic metals' net moments too large, a few by over half. A weak moment can be several times too large, and even a large one may not be real."], "caution": "Some of these results are doubtful; see the notes after them.", "structure": {"cell": {"a": 8.464, "b": 3.728, "c": 5.945, "beta": 96.79}, "sites": [["Ni", "2a", 0, 0, 0], ["Ni", "4i", 0.1398, 0, 0.429], ["Pd", "4i", 0.2907, 0, 0.8502], ["Pd", "4i", 0.4245, 0, 0.2937]], "relaxed_in": "r²SCAN", "starting_structure": "a calculated one from the Alexandria database"}, "values": {"magnetic_order": "ferromagnetic", "kind_of_order_is_decided_in_this_method": true, "net_moment_μB_per_formula_unit": 3.92, "magnetisation_T": 0.49, "site_moments_μB": {"Ni1": 1.06, "Ni2": 1.02, "Pd1": 0.28, "Pd2": 0.28}, "spin_polarisation_at_fermi_level_percent": -73, "list_of_orders": [{"order": "parallel spins", "energy_meV_per_magnetic_atom": 0}, {"order": "spins opposed in none of the Ni2–Ni2 pairs at 2.61 Å, none of the Ni1–Ni2 pairs at 2.68 Å and 1/4 of the Ni2–Ni2 pairs at 2.70 Å", "energy_meV_per_magnetic_atom": 41}, {"order": "spins opposed in all of the Ni2–Ni2 pairs at 2.61 Å, none of the Ni1–Ni2 pairs at 2.68 Å and all of the Ni2–Ni2 pairs at 2.70 Å", "energy_meV_per_magnetic_atom": 48}]}, "ground_state": {"method": "r²SCAN", "program": "dft", "energy_above_hull_meV_per_atom": 50}, "notes_on_the_results": {"notes": ["By their coarse meshes of k-points, the list's energies can be several meV off.", "The polarisation is averaged over about 0.1 eV, and is negative since it favours the minority spin.", "This is the lowest state found from 15 collinear starts. The list's distances and energies, per Ni, are from rougher runs with fewer k-points, on the structure relaxed from parallel spins. With the two compared states relaxed and with the full k-points, the best other state of short period lies 41 meV per Ni higher. An order that turns over less often, as with two layers up and two down, lies closer to parallel spins, at +32 meV per Ni with the full k-points, but isn't counted as the best other state. The list leaves out further states, from +64 up."]}}